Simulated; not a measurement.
{"formula": "SrCu3Ti4O12", "space_group": "Im-3", "property": "Bader charges", "method": {"name": "r²SCAN+U (U = 3 eV on Cu and 1.4 eV on Ti), with Bader's analysis of the density", "program": "our DFT code", "known_error": "In our tests on over 100 crystals, our DFT code's and VASP's mean charges of an element differed by 0.01 e in the median, and by about 0.3 e at most, in perchlorates, where our DFT code's match a calculation with all the electrons."}, "notes": ["A Bader charge is not an oxidation state: in a salt it's usually smaller, and in an alloy it also counts how the atoms share the space.", "Our own script averages the atoms' charges, and gives any maximum of the density on a bond between two like atoms of a non-metal or metalloid to those atoms.", "The remaining notes are on the crystal's structure and ground state.", "In our tests on ten oxides and oxychlorides of divalent Cu, the gap in r²SCAN with a U missed measured ones by 0.4 eV on average, and was from 1.0 too narrow to 0.4 too wide.", "r²SCAN+U can choose the wrong magnetic order, or give one to a crystal that really has none."], "values": {"mean_charges_e": {"Sr": 1.58, "Cu": 1.23, "Ti": 2.4, "O": -1.24}, "mean_basin_volumes_Å3": {"Sr": 13.7, "Cu": 9.6, "Ti": 6.8, "O": 11.3}}, "structure": {"cell": {"a": 7.437}, "sites": [["Sr", "2a", 0, 0, 0], ["Cu", "6b", 0, 0.5, 0.5], ["Ti", "8c", 0.25, 0.25, 0.25], ["O", "24g", 0, 0.1805, 0.3049]], "relaxed_in": "r²SCAN+U (U = 3 eV on Cu and 1.4 eV on Ti)", "starting_structure": "a calculated one from the Materials Project"}, "ground_state": {"method": "r²SCAN+U", "program": "our DFT code", "energy_above_hull_meV_per_atom": 10, "magnetic_order": "antiferromagnetic"}, "run_times": {"this_property": ["Our DFT code, r²SCAN+U single point with Bader charges (40 atoms, 108 k-points, spin-polarised): 34 s on 16 vCPUs (AMD EPYC)."]}}